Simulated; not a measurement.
{"formula": "In0.208Ga1.792O3", "space_group": "R-3c", "property": "random alloy", "of": {"alloy": "(In1-xGax)2O3", "x": 0.896}, "method": {"name": "r²SCAN on a special quasirandom cell of 120 atoms, at 0 K and without the entropy of mixing; the gap is HSE06's without spin–orbit coupling, self-consistent on one k-point, plus what a dense mesh adds in the end members, and with degenerate band edges averaged", "program": "The DFT code, and icet 4.0 for the arrangement", "known_error": "In our tests on crystals other than halides to which it gave 4 to 6 eV, HSE06 missed 14 measured band gaps by 0.4 eV on average, nearly always too narrow, and 28 edges of absorption by as much, either way; in 15 alloys, mostly of tetrahedral semiconductors, its bowing was 0.2 eV off on average."}, "notes": ["In our tests two codes' mixing energies differed by up to 1.3 meV per atom, which here would be 0.03 eV in the interaction parameter.", "The distances are means over each shared site's 6 nearest atoms.", "Coordinates of k are in the reciprocal axes of the conventional cell."], "values": {"band_gap_eV": 4.23, "band_gap_with_spin_orbit_eV": 4.23, "gap_type": "indirect", "valence_top_at": "near k = (0.17, 0.17, 0)", "conduction_bottom_at": "Γ", "least_direct_gap_eV": 4.55, "bowing_at_this_x_eV": 2.06, "end_members_gaps_in_this_structure_eV": {"In2O3": 2.74, "Ga2O3": 4.62}, "mixing_energy_meV_per_atom": 19.7, "interaction_parameter_eV_per_shared_site": 0.529, "formation_energy_eV_per_atom": -2.025, "density_g_per_cm3": 6.57, "volume_Å3_per_atom": 9.96, "volume_above_vegards_law_percent": 0.2, "mean_nearest_neighbour_distances_Å": {"In–O": 2.14, "Ga–O": 2.01}}, "structure": {"cell": {"a": 5.043, "c": 13.564}, "sites": [[{"In": 0.104, "Ga": 0.896}, "12c", 0, 0, 0.144], ["O", "18e", 0.3029, 0, 0.25]], "relaxed_in": "r²SCAN", "starting_structure": "one between the relaxed In2O3 and Ga2O3, both begun in the structure of In2O3, which is a measured one from the Crystallography Open Database"}, "ground_state": {"method": "r²SCAN", "program": "dft", "energy_above_hull_meV_per_atom": 38}, "notes_on_the_results": {"notes": ["Among measured and predicted phases the hull is of Ga2O3 (C2/m) and InGaO3 (P6_3/mmc), and lies 18 meV per atom below the end members in this structure, from which the mixing energy is taken.", "The structure is the supercell's average, in In2O3's symmetry, and the atoms lie up to 0.20 Å from its sites. A learned potential took the relaxation's first steps, and DFT finished it.", "The formation energy is relative to α-Ga, tetragonal In and O₂ molecules."]}, "run_times": {"this_property": ["r²SCAN single point, 2 runs (10 atoms): 4 s (7×7×7 k-mesh) and 5 s (4×4×4 k-mesh, spin-polarised) on 4 vCPUs (AMD EPYC).", "r²SCAN relaxation (10 atoms, 4×4×4 k-mesh, 4 steps): 4 s on 4 vCPUs (AMD EPYC).", "r²SCAN single point with band energies, 3 runs (10 atoms, 4×4×4 k-mesh): from 4 s (bands at 21 k-points) to 7 s (bands at 19 k-points) on 4 vCPUs (AMD EPYC), summing to 16 s.", "The learned potential PET-MAD, first guess at the structure, which DFT may not use (10 atoms): 11 s on 4 vCPUs (Intel Xeon).", "r²SCAN single point, 4 runs (10 atoms): from 8 s (98 k-points, spin-polarised) to 10 s (96 k-points) on 4 vCPUs (Intel Xeon), summing to 34 s.", "r²SCAN relaxation (10 atoms, 98 k-points, 5 steps): 8 s on 4 vCPUs (Intel Xeon).", "r²SCAN relaxation (120 atoms, 2×2×2 k-mesh, 4 steps): 72 s on 16 vCPUs (Intel Xeon).", "r²SCAN single point with band energies, 4 runs (10 atoms): from 5 s (12 k-points, bands at 4 k-points) to 9 s (98 k-points, bands at 91 k-points) on 4 vCPUs (Intel Xeon), summing to 27 s.", "r²SCAN single point with band energies (120 atoms, 1 k-point, bands at 13 k-points): 95 s on 16 vCPUs (Intel Xeon).", "The learned potential PET-MAD, relaxations of the shaken end members, with the choice of their supercell (120 atoms): 34 s on 4 vCPUs (Intel Xeon).", "HSE06 single point with band energies, 4 runs (10 atoms, bands at 4 k-points): from 18 s (4×4×4 k-mesh) to 25 s (12 k-points) on 16 vCPUs (Intel Xeon), summing to 85 s.", "icet and the learned potential PET-MAD, search for a special quasirandom structure, and its relaxation to start DFT from (120 atoms): 43 s on 4 vCPUs (Intel Xeon).", "r²SCAN+SOC single point with band energies, 2 runs (10 atoms, 12 k-points, bands at 4 k-points): 9 to 12 s each on 4 vCPUs (Intel Xeon).", "HSE06 single point with unfolded bands (120 atoms, 1 k-point, bands at 4 k-points): 33 min on 16 vCPUs (Intel Xeon).", "Together these used 10 vCPU-hours.", "Its runs, timed or not, include those on its pure end members."]}}